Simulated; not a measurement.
{"formula": "Cu2PdF8", "space_group": "C2/m", "property": "magnetic ground state among collinear orders", "method": {"name": "r²SCAN+rVV10", "program": "dft", "known_error": "On insulators without a U in our tests, it told rightly whether a magnet has a net moment or is an antiferromagnet in 124 of 135, missed measured ordered moments by 0.4 μB on average, and gave an order to 9 of 22 that really have none. Its competing phases and elements may have used any of our builds. Put on one zero, their energies agreed within 0.13 meV per atom in nine of ten, but about one magnetic run in fifty ended in another state."}, "notes": ["The moments are spins alone, and a site's is that within a sphere whose radius is about 0.4 of its atom's shortest bond.", "A label such as F2 counts that element's sites, in the structure's order.", "Without a U, the gap in r²SCAN+rVV10 of a compound with moments on an open d shell can be several times too narrow."], "caution": "Some of these results are doubtful; see the notes after them.", "structure": {"cell": {"a": 7.89, "b": 7.025, "c": 4.837, "beta": 102.39}, "sites": [["Cu", "4i", 0.3223, 0, 0.5266], ["Pd", "2a", 0, 0, 0], ["F", "4i", 0.1909, 0, 0.8089], ["F", "4i", 0.4485, 0, 0.2451], ["F", "8j", 0.1302, 0.1748, 0.2747]], "relaxed_in": "r²SCAN+rVV10", "starting_structure": "a calculated one from the Alexandria database"}, "values": {"magnetic_order": "antiferromagnetic", "kind_of_order_is_decided_in_this_method": true, "net_moment_μB_per_formula_unit": 0.0, "site_moments_μB": {"Cu": [0.73, -0.73], "F2": [0.16, -0.16]}, "list_of_orders": [{"order": "the ground state's order (spins opposed in none of the Cu–Cu pairs at 2.87 Å, none at 3.68 Å and all at 4.84 Å)", "energy_meV_per_magnetic_atom": -8.2}, {"order": "spins opposed in none of the Cu–Cu pairs at 2.87 Å, all at 3.68 Å and all at 4.84 Å", "energy_meV_per_magnetic_atom": -7.2}, {"order": "spins opposed in none of the Cu–Cu pairs at 2.87 Å, half at 3.68 Å and none at 4.84 Å", "energy_meV_per_magnetic_atom": -6.1}, {"order": "spins opposed in all of the Cu–Cu pairs at 2.87 Å, none at 3.68 Å and 1/3 at 4.84 Å", "energy_meV_per_magnetic_atom": -2.3}, {"order": "parallel spins", "energy_meV_per_magnetic_atom": 0}]}, "ground_state": {"method": "r²SCAN+rVV10", "program": "dft", "energy_above_hull_meV_per_atom": 87}, "notes_on_the_results": {"notes": ["By their coarse meshes of k-points, the list's energies can be several meV off.", "Another structure of this formula, one built by analogy with a form of PdAu₂F₈, in space group P2_1/c, lies 56 meV per atom below the crystal.", "Spins are parallel out to 3.69 Å, and opposed in all of the Cu–Cu pairs at 4.83 Å and in none at 5.04 Å. The spins form alternating (001) layers, 4.7 Å apart.", "This is the lowest state found from 13 collinear starts. The list's distances and energies, per Cu, are from rougher runs with fewer k-points, on the structure relaxed from parallel spins. With the two compared states relaxed and with the full k-points, this state lies 8.5 meV per Cu below parallel spins. The list leaves out further states, from −2.1 up."]}}